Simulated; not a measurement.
{"formula": "Sr2CaPd9", "space_group": "R-3m", "property": "relaxed structure and formation energy", "method": {"name": "r²SCAN", "program": "dft", "known_error": "On alloys and other crystals with few anions or none in our tests, it missed measured formation enthalpies by 0.05 eV per atom and volumes by 1.5% on average. Its competing phases and elements may have used any of our builds. Put on one zero, their energies agreed within 0.13 meV per atom in nine of ten, but about one magnetic run in fifty ended in another state."}, "notes": ["A learned potential took the relaxation's first steps, and DFT finished it. No distortion of lower symmetry was looked for, except any that an order of spins or orbitals brings, so the crystal may be unstable against one.", "The hull is built from a list of measured and predicted phases of these elements, in the same method. Most of those were relaxed by a learned potential and then loosely by DFT, which in a few left the potential's cell as it was.", "In our tests the cohesive energies of 22 transition metals missed by 0.4 eV per atom on average, and a compound carries its elements' errors in proportion.", "The states at the Fermi level are averaged over about 0.1 eV.", "A label such as Pd1 counts that element's sites, in the structure's order.", "The formation energy is relative to fcc Sr (ferromagnetic in r²SCAN, unlike the real metal; the moments lower that metal by about 8 meV per Sr atom), fcc Ca and fcc Pd (ferromagnetic in r²SCAN, unlike the real metal; the moments lower that metal by about 10 meV per Pd atom).", "Our list of phases has no other structure of this formula, so none was compared."], "values": {"formation_energy_eV_per_atom": -0.53, "energy_above_hull_meV_per_atom": 28, "cohesive_energy_eV_per_atom": 4.08, "band_gap_eV": 0.0, "states_at_fermi_level_per_eV_per_atom": 0.81, "unenhanced_sommerfeld_coefficient_mJ_per_K2_per_mol_of_atoms": 1.9, "density_g_per_cm3": 8.54, "volume_Å3_per_atom": 19.02, "magnetic_order": "none", "dimensions_of_bonding": 3, "is_polar": false, "nearest_neighbours_Å": {"Pd–Pd": 2.7, "Sr–Pd": 3.11, "Ca–Pd": 3.12}, "neighbours": {"Sr": "12 Pd (6 at 3.11, 3 at 3.21 and 3 at 3.39 Å), 3 Sr at 3.46 Å and 1 Ca at 3.76 Å", "Ca": "18 Pd (6 at 3.12 and 12 at 3.51 Å) and 2 Sr at 3.76 Å", "Pd1": "6 Pd at 2.76 Å and 6 Sr at 3.21 Å [icosahedron]", "Pd2": "9 Pd (3 at 2.70, 3 at 2.74 and 3 at 3.12 Å) and 3 Ca at 3.12 Å", "Pd3": "7 Pd at 2.70 to 2.76 Å, 3 Sr (2 at 3.11 and 1 at 3.39 Å) and 2 Ca at 3.51 Å [icosahedron]"}, "lowest_mixture_of_other_formulas": [{"formula": "SrPd3", "space_group": "R-3m", "share_of_atoms": 0.5, "formation_energy_eV_per_atom": -0.54, "structure_is_from": "Alexandria"}, {"formula": "SrCa2Pd9", "space_group": "R-3m", "share_of_atoms": 0.5, "formation_energy_eV_per_atom": -0.575, "structure_is_from": "OQMD"}], "energy_above_that_mixture_meV_per_atom": 28}, "structure": {"cell": {"a": 5.41, "c": 27.008}, "sites": [["Sr", "6c", 0, 0, 0.1392], ["Ca", "3a", 0, 0, 0], ["Pd", "3b", 0, 0, 0.5], ["Pd", "6c", 0, 0, 0.3327], ["Pd", "18h", 0.1662, 0.8338, 0.2508]], "relaxed_in": "r²SCAN", "before_relaxation": {"source": "a calculated one from the Alexandria database", "space_group": "R-3m", "cell": {"a": 5.471, "c": 27.194}, "sites": [["Sr", "6c", 0, 0, 0.1392], ["Ca", "3a", 0, 0, 0], ["Pd", "3b", 0, 0, 0.5], ["Pd", "6c", 0, 0, 0.3328], ["Pd", "18h", 0.1661, 0.8339, 0.2506]]}}, "notes_on_the_results": {"notes": ["The relaxed crystal is itself among the listed phases, one from OQMD.", "No lower state came from starting with parallel or opposed spins."]}, "run_times": {"relaxation_and_ground_state": ["The learned potential PET-MAD, first guess at the structure, which DFT may not use (12 atoms): 9 s on 4 vCPUs (Intel Xeon).", "r²SCAN single point, 10 runs (12 atoms): from 12 s (196 k-points, light settings) to 36 s (196 k-points, spin-polarised, light settings) on 4 vCPUs (AMD EPYC), summing to 4.4 min.", "r²SCAN single point, 2 runs (12 atoms, 196 k-points, spin-polarised, light settings): 25 to 47 s each on 16 vCPUs (AMD EPYC).", "r²SCAN relaxation (12 atoms, 196 k-points, 4 steps): 10 s on 16 vCPUs (AMD EPYC).", "r²SCAN single point with band energies (12 atoms, 242 k-points, bands at 98 k-points): 10 s on 16 vCPUs (AMD EPYC).", "Together these used 43 vCPU-minutes."]}}